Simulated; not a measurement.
{"formula": "Ca3Cu3Ag", "space_group": "C2/m", "property": "Bader charges", "method": {"name": "r²SCAN, with Bader's analysis of the density", "program": "our DFT code", "known_error": "In our tests on over 100 crystals, our DFT code's and VASP's mean charges of an element differed by 0.01 e in the median, and by about 0.3 e at most, in perchlorates, where our DFT code's match a calculation with all the electrons."}, "notes": ["Sites are numbered by element in the order of the structure's list, and are given only where an element's atoms differ by 0.05 e or more.", "A Bader charge is not an oxidation state: in a salt it's usually smaller, and in an alloy it also counts how the atoms share the space.", "Our own script averages the atoms' charges, and gives any maximum of the density on a bond between two like atoms of a non-metal or metalloid to those atoms.", "Electrons between the atoms, as in an electride, count as an atom's unless the density has a maximum there."], "values": {"mean_charges_e": {"Ca": 1.33, "Cu": -1.04, "Ag": -0.86}, "charges_of_unlike_sites_e": {"Cu1": -0.58, "Cu2": -1.3, "Cu3": -1.24}, "mean_basin_volumes_Å3": {"Ca": 15.8, "Cu": 27.6, "Ag": 26.7}}, "structure": {"cell": {"a": 10.76, "b": 4.287, "c": 14.468, "beta": 109.86}, "sites": [["Ca", "4i", 0.0317, 0, 0.3845], ["Ca", "4i", 0.1075, 0, 0.924], ["Ca", "4i", 0.2463, 0, 0.2315], ["Cu", "4i", 0.3809, 0, 0.4615], ["Cu", "4i", 0.4076, 0, 0.9231], ["Cu", "4i", 0.4574, 0, 0.7727], ["Ag", "4i", 0.2586, 0, 0.6021]], "relaxed_in": "r²SCAN", "starting_structure": "a calculated one from the Alexandria database"}, "ground_state": {"method": "r²SCAN", "program": "our DFT code", "energy_above_hull_meV_per_atom": 39, "magnetic_order": "none"}, "run_times": {"this_property": ["Our DFT code, r²SCAN single point with Bader charges (14 atoms, 288 k-points): 24 s on 16 vCPUs (AMD EPYC)."]}}